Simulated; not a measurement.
{"material": "amorphous SiO₂/largely crystalline HfO₂ with an oxide layer of Gd, at 10.9×10¹⁴ cations/cm²", "family": "thinner and thicker dipole layers between amorphous silica and largely crystalline hafnia", "design": {"dopant": "Gd", "codopant": null, "share": 50, "cations": 12}, "added_cations_1e14_per_cm2": {"Gd": 10.88}, "method": "Learned potentials made this structure. NEP89 quenched the two films, and PET-MAD relaxed them, and then, with every mass set to 25 u, melted the middle of the stack at 5000 K, held it at 3200 K for 4.5 ps, cooled it to 1400 K in 9 ps and then to 100 K, and relaxed it. r²SCAN in VASP at 420 eV (PAW, Γ point, dipole correction) then relaxed it for up to 12 steps, towards 0.12 eV/Å. Atoms tagged 0 stayed where the potentials put them, and those tagged 2 moved as one body. A threshold shift is the vacuum step of a blank, which is the same stack with a layer of HfO₂, less this stack's. The learned potential is poor for open 4f shells, so it melted Y in place of Gd, and only the DFT relaxation tells the two apart. There Gd is trivalent, with its 4f electrons held in the core, so their levels are left out of the gap. Our DFT code has no PAW file of Eu, Gd or Yb with 4f in the core, so VASP calculated these cells. The undoped ones are our DFT code's. The blank's layer has as many cations as this one. What HSE06 adds to the blank is taken from a blank with eight. No cell was tested for whether bonds still join the silica to the hafnia.", "check_against_measurements": "At this dose the method failed its check. With La, Al and Y, mean shifts from the blank were 0.37 V off, where predicting no shift gives 0.29, though the three came out in the measured order. From the stack with no layer, which wasn't the check's zero, they were 0.20 V off. The measured values were interpolated or scaled from other doses, and the other elements and quantities are unchecked at this one. Measured with Gd alone, in other stacks: about −0.35 V from a cap of unknown dose, though +0.11 V without the gate's silicon overlayer (Caraveo-Frescas et al., Applied Physics Letters, 2012).", "limits": "There is no silicon channel, gate metal or fixed charge, and the layer was put at the interface by hand. The potentials have no explicit long-range electrostatics. PET-MAD's energies favour large dipoles more than r²SCAN's do, so it probably exaggerates differences between layers. The slab's free faces can set its gap. The melt's height is fixed by an assumed volume for each oxide, which the added thickness mostly repeats.", "note": "This is one small glass. Its step scatters from glass to glass by 0.6 to 1.2 V, depending on the layer, so only the mean of many is a prediction. A state's shares are of its weight inside VASP's PAW spheres, and another division would give other shares.", "zero_of_the_shifts": "The blank only adds HfO₂ to HfO₂, which should shift nothing, yet its vacuum step lies 0.41 ± 0.05 V from that of the stack with no layer, for an unknown cause. So the zero of these shifts is unsure by about that much, and those from the blank were mostly more negative than the measured ones.", "threshold_shift_of_all_cells_V": {"mean": -0.701, "standard_error": 0.078, "cells": 128, "mean_from_the_stack_with_no_layer": -0.291}, "r2SCAN": {"vacuum_step_hafnia_less_silica_eV": -0.626, "slab_gap_eV": 4.208, "highest_filled_state_shares": {"Si": 0.0, "O": 0.94, "Hf": 0.06, "Gd": 0.0}, "lowest_empty_state_shares": {"Si": 0.04, "O": 0.22, "Hf": 0.07, "Gd": 0.67}, "threshold_shift_V": -0.889, "largest_force_left_eV_per_angstrom": 0.228, "dopants": {"Gd": {"effective_coordination_number": 5.24, "oxygen_bond_angstrom": 2.293, "share_of_its_oxygens_on_Si": 0.54, "share_of_its_oxygens_on_Hf": 0.46}}, "Si_O_Si_bridges": 36, "oxygens_on_one_Si": 24, "O_O_bonds": 0}, "structure_from_the_learned_potentials": {"cell_angstrom": [10.5, 10.5, 31.0], "elements": "Si Si O O O Si O Si Si O O Si O O Si O O O O O O Si O O Si Si Si Si O O O Si O O O O Si O Si O O O O O Si O O O Si O O Si O Si O O Si O O O Si O Si O O O O O Si O Si O Hf O Hf O O O O O O O O O Hf Hf Hf Hf O O O O O O O Hf Hf Hf O O O O O Hf Hf O O O O Hf O Hf O O O Hf O Hf Hf O Hf O O Hf O O O O Hf Hf Hf O Hf O O O O O Hf O Hf O O O Gd O Gd O O O Gd O Gd O O O O O O Gd O Gd O O Gd O O Gd Gd O O Gd Gd Gd", "tags": "110100111011100001001011010000100110001000000011011111000101111100111011111111111121212121222112112221222221222212122122121212212121112121111222111111111111111111111111111111", "positions_angstrom": [[8.189, 4.102, 13.317], [5.712, 7.51, 9.691], [6.332, 1.3, 5.371], [4.591, 4.223, 12.447], [5.314, 8.679, 8.578], [4.929, 1.329, 6.224], [4.515, 1.776, 12.46], [7.518, 3.175, 10.5], [0.894, 7.998, 15.392], [9.841, 3.925, 7.098], [5.858, 2.94, 10.405], [2.111, 10.42, 18.994], [0.732, 3.634, 11.689], [1.359, 10.039, 5.617], [8.41, 9.022, 7.565], [3.289, 8.158, 5.798], [5.456, 6.79, 6.594], [7.668, 4.173, 11.796], [3.045, 9.826, 7.81], [9.927, 9.384, 7.136], [4.419, 6.608, 10.212], [8.284, 3.799, 7.559], [3.069, 2.933, 10.543], [1.393, 8.612, 10.015], [10.483, 0.13, 6.263], [7.831, 1.458, 14.807], [7.74, 1.018, 6.145], [6.879, 6.454, 7.289], [4.402, 2.863, 6.305], [0.426, 1.409, 7.133], [1.414, 0.408, 11.378], [3.821, 6.833, 6.577], [3.861, 0.31, 5.534], [5.923, 7.286, 13.998], [1.086, 2.358, 16.458], [8.003, 7.577, 6.96], [0.567, 2.962, 7.524], [3.082, 6.84, 8.055], [1.592, 3.627, 10.282], [7.867, 2.301, 7.132], [8.279, 9.181, 9.157], [9.19, 0.723, 5.391], [6.716, 6.516, 8.908], [3.444, 5.372, 5.95], [4.472, 10.071, 8.584], [1.948, 3.514, 6.95], [2.981, 0.782, 17.898], [3.784, 10.27, 10.082], [2.856, 9.693, 6.18], [9.115, 7.077, 10.746], [8.384, 1.865, 10.866], [3.36, 5.78, 9.222], [6.609, 8.157, 10.903], [1.574, 2.519, 14.954], [8.104, 3.951, 9.151], [0.556, 2.949, 9.142], [3.469, 4.04, 6.9], [10.336, 8.054, 14.125], [7.447, 10.14, 6.927], [0.306, 7.691, 19.637], [4.518, 2.991, 11.356], [2.795, 8.955, 12.118], [0.687, 4.686, 12.997], [8.597, 2.531, 13.749], [3.98, 4.497, 8.405], [5.157, 0.792, 7.758], [2.012, 5.198, 9.929], [8.904, 9.326, 11.817], [2.321, 9.707, 10.686], [7.414, 4.981, 6.864], [8.248, 8.411, 10.592], [0.385, 7.111, 16.699], [7.677, 6.683, 21.468], [5.563, 9.625, 17.785], [7.838, 1.516, 21.423], [8.761, 9.518, 17.734], [0.488, 0.148, 18.877], [8.786, 4.871, 18.514], [9.431, 5.484, 21.492], [0.788, 2.782, 20.007], [5.911, 2.727, 17.91], [9.501, 2.779, 21.927], [2.436, 9.566, 25.621], [9.6, 0.288, 21.521], [2.434, 2.882, 24.095], [2.428, 4.071, 20.283], [5.934, 8.131, 24.101], [5.77, 7.74, 18.437], [4.184, 6.728, 23.615], [4.656, 10.074, 21.026], [9.436, 9.562, 25.625], [7.684, 9.25, 23.808], [2.434, 1.506, 25.568], [9.356, 7.959, 21.914], [7.413, 0.138, 20.09], [4.186, 0.217, 25.192], [5.012, 3.237, 14.178], [9.689, 4.044, 20.147], [2.435, 6.757, 25.57], [0.684, 9.25, 23.805], [0.687, 6.729, 23.614], [4.723, 4.499, 15.677], [0.684, 4.0, 23.802], [5.934, 2.883, 24.095], [7.686, 0.216, 25.194], [2.432, 4.315, 25.622], [7.683, 6.73, 23.614], [0.771, 5.28, 19.666], [4.183, 1.479, 23.611], [7.685, 5.466, 25.194], [0.687, 1.478, 23.609], [9.435, 2.882, 24.095], [2.407, 5.572, 21.511], [5.936, 4.311, 25.624], [2.406, 7.45, 15.151], [4.184, 5.466, 25.196], [7.686, 1.478, 23.611], [6.067, 6.106, 15.626], [0.685, 5.466, 25.193], [9.435, 6.753, 25.568], [0.712, 1.412, 21.498], [4.185, 4.0, 23.807], [4.33, 7.295, 19.662], [9.435, 8.132, 24.099], [2.247, 8.156, 21.967], [4.188, 9.252, 23.804], [9.435, 1.502, 25.564], [5.976, 2.267, 21.882], [2.436, 8.133, 24.098], [4.17, 1.455, 21.399], [0.686, 0.217, 25.191], [6.031, 7.809, 22.007], [4.16, 8.237, 21.397], [6.976, 4.525, 14.32], [5.934, 9.56, 25.629], [1.191, 9.532, 15.914], [9.435, 4.313, 25.622], [2.465, 2.609, 22.004], [6.883, 4.229, 18.876], [2.995, 4.738, 18.429], [0.68, 6.713, 21.409], [5.936, 1.5, 25.562], [7.685, 4.0, 23.805], [5.932, 6.752, 25.57], [0.411, 7.699, 11.717], [3.932, 2.698, 19.845], [3.744, 2.915, 17.508], [6.731, 5.126, 20.614], [2.282, 0.399, 20.576], [9.595, 4.932, 13.381], [9.757, 0.952, 12.214], [6.54, 5.898, 17.708], [1.938, 6.755, 18.337], [3.252, 2.256, 14.941], [1.374, 3.984, 14.281], [4.016, 9.614, 14.44], [1.441, 6.042, 12.632], [7.886, 7.127, 15.773], [8.328, 0.04, 14.162], [10.339, 0.466, 16.811], [7.619, 7.631, 19.556], [3.797, 7.641, 13.518], [4.769, 7.389, 16.667], [0.946, 1.385, 13.949], [7.038, 0.687, 18.042], [2.533, 8.903, 18.543], [6.254, 1.774, 14.768], [3.609, 9.404, 16.526], [8.912, 6.999, 17.673], [8.082, 2.709, 19.727], [8.378, 1.508, 16.332], [8.052, 8.358, 13.977], [2.931, 0.503, 13.221], [9.299, 9.313, 19.956]]}, "structure_after_r2SCAN": {"cell_angstrom": [10.5, 10.5, 31.0], "elements": "Si Si O O O Si O Si Si O O Si O O Si O O O O O O Si O O Si Si Si Si O O O Si O O O O Si O Si O O O O O Si O O O Si O O Si O Si O O Si O O O Si O Si O O O O O Si O Si O Hf O Hf O O O O O O O O O Hf Hf Hf Hf O O O O O O O Hf Hf Hf O O O O O Hf Hf O O O O Hf O Hf O O O Hf O Hf Hf O Hf O O Hf O O O O Hf Hf Hf O Hf O O O O O Hf O Hf O O O Gd O Gd O O O Gd O Gd O O O O O O Gd O Gd O O Gd O O Gd Gd O O Gd Gd Gd", "tags": "110100111011100001001011010000100110001000000011011111000101111100111011111111111121212121222112112221222221222212122122121212212121112121111222111111111111111111111111111111", "positions_angstrom": [[8.306, 4.178, 13.188], [5.71, 7.51, 9.684], [6.332, 1.3, 5.371], [4.632, 4.262, 12.318], [5.314, 8.679, 8.578], [4.929, 1.329, 6.224], [4.601, 1.802, 12.344], [7.506, 3.165, 10.454], [1.046, 7.99, 15.166], [9.841, 3.925, 7.098], [5.863, 2.959, 10.288], [2.272, 10.34, 18.738], [0.774, 3.619, 11.663], [1.359, 10.039, 5.617], [8.41, 9.022, 7.565], [3.289, 8.158, 5.798], [5.456, 6.79, 6.594], [7.68, 4.197, 11.714], [3.045, 9.826, 7.81], [9.927, 9.384, 7.136], [4.404, 6.619, 10.216], [8.284, 3.799, 7.559], [3.085, 2.937, 10.469], [1.314, 8.704, 9.865], [10.483, 0.13, 6.263], [8.002, 1.581, 14.673], [7.74, 1.018, 6.145], [6.879, 6.454, 7.289], [4.402, 2.863, 6.305], [0.426, 1.409, 7.133], [1.447, 0.476, 11.289], [3.821, 6.833, 6.577], [3.861, 0.31, 5.534], [6.043, 7.256, 13.84], [1.353, 2.477, 16.403], [8.003, 7.577, 6.96], [0.567, 2.962, 7.524], [3.082, 6.84, 8.055], [1.604, 3.618, 10.25], [7.867, 2.301, 7.132], [8.279, 9.181, 9.157], [9.19, 0.723, 5.391], [6.716, 6.516, 8.908], [3.444, 5.372, 5.95], [4.472, 10.071, 8.584], [1.948, 3.514, 6.95], [3.142, 0.687, 17.639], [3.785, 10.286, 10.066], [2.856, 9.693, 6.18], [9.063, 7.052, 10.714], [8.342, 1.844, 10.816], [3.356, 5.779, 9.218], [6.584, 8.171, 10.892], [1.712, 2.584, 14.859], [8.104, 3.951, 9.151], [0.556, 2.949, 9.142], [3.469, 4.04, 6.9], [10.435, 8.068, 13.946], [7.447, 10.14, 6.927], [0.424, 7.574, 19.307], [4.542, 3.01, 11.249], [2.703, 8.905, 11.98], [0.779, 4.725, 12.916], [8.766, 2.631, 13.603], [3.98, 4.497, 8.405], [5.157, 0.792, 7.758], [1.992, 5.199, 9.887], [8.909, 9.332, 11.759], [2.275, 9.737, 10.585], [7.414, 4.981, 6.864], [8.227, 8.401, 10.577], [0.547, 7.057, 16.429], [7.818, 6.62, 21.174], [5.768, 9.516, 17.511], [7.961, 1.427, 21.141], [8.905, 9.662, 17.415], [0.658, 0.082, 18.592], [8.913, 4.673, 18.184], [9.552, 5.41, 21.154], [0.91, 2.69, 19.71], [6.02, 2.702, 17.612], [9.633, 2.702, 21.621], [2.564, 9.463, 25.296], [9.733, 0.231, 21.217], [2.562, 2.779, 23.77], [2.534, 3.983, 20.017], [6.062, 8.028, 23.776], [5.941, 7.66, 18.197], [4.313, 6.624, 23.29], [4.762, 10.0, 20.739], [9.564, 9.459, 25.301], [7.812, 9.146, 23.483], [2.562, 1.402, 25.243], [9.494, 7.873, 21.609], [7.51, 0.043, 19.852], [4.315, 0.113, 24.868], [5.13, 3.248, 14.006], [9.814, 3.938, 19.855], [2.563, 6.653, 25.246], [0.813, 9.146, 23.48], [0.816, 6.625, 23.289], [4.789, 4.532, 15.436], [0.812, 3.896, 23.478], [6.063, 2.779, 23.771], [7.814, 0.112, 24.869], [2.56, 4.211, 25.297], [7.811, 6.626, 23.29], [0.888, 5.17, 19.354], [4.312, 1.375, 23.287], [7.813, 5.362, 24.869], [0.815, 1.374, 23.285], [9.563, 2.778, 23.77], [2.479, 5.47, 21.244], [6.064, 4.207, 25.3], [2.55, 7.426, 14.888], [4.312, 5.363, 24.871], [7.814, 1.374, 23.286], [6.171, 6.074, 15.443], [0.814, 5.362, 24.868], [9.563, 6.649, 25.243], [0.842, 1.334, 21.197], [4.313, 3.897, 23.482], [4.503, 7.221, 19.408], [9.563, 8.028, 23.774], [2.374, 8.055, 21.647], [4.316, 9.149, 23.479], [9.563, 1.398, 25.239], [6.099, 2.182, 21.583], [2.564, 8.029, 23.773], [4.302, 1.379, 21.112], [0.814, 0.113, 24.866], [6.175, 7.742, 21.692], [4.294, 8.163, 21.119], [7.103, 4.547, 14.213], [6.062, 9.457, 25.305], [1.383, 9.517, 15.665], [9.564, 4.209, 25.298], [2.582, 2.529, 21.702], [6.998, 4.125, 18.605], [3.209, 4.701, 18.246], [0.792, 6.623, 21.094], [6.064, 1.397, 25.238], [7.814, 3.897, 23.48], [6.06, 6.648, 25.246], [0.438, 7.665, 11.607], [4.048, 2.609, 19.574], [3.823, 2.853, 17.26], [6.876, 5.068, 20.32], [2.42, 0.327, 20.317], [9.684, 5.056, 13.22], [9.818, 0.971, 12.11], [6.68, 5.81, 17.483], [2.154, 6.675, 18.048], [3.375, 2.296, 14.739], [1.426, 4.043, 14.219], [4.202, 9.55, 14.154], [1.593, 6.034, 12.509], [7.981, 7.109, 15.641], [8.521, 0.153, 14.063], [10.51, 0.519, 16.516], [7.796, 7.561, 19.256], [3.908, 7.525, 13.218], [4.86, 7.291, 16.496], [1.016, 1.409, 13.96], [7.183, 0.672, 17.796], [2.706, 8.827, 18.333], [6.414, 1.82, 14.586], [3.814, 9.318, 16.277], [9.115, 6.77, 17.479], [8.173, 2.608, 19.458], [8.565, 1.696, 16.172], [8.094, 8.443, 13.918], [3.005, 0.481, 13.107], [9.456, 9.268, 19.622]]}, "run_times": ["melt and quench of 2 cells with the learned potential PET-MAD, 64 runs (174 atoms): 2,160 to 6,438 s each on 4 vCPUs (AMD EPYC, Intel Xeon).", "r²SCAN relaxation in VASP, 128 runs (174 atoms): 1,332 to 7,507 s each on 16 vCPUs (AMD EPYC, Intel Xeon).", "HSE06 single point in VASP, 4 runs (174 atoms): 1,498 to 1,744 s each on 16 vCPUs (AMD EPYC)."]}